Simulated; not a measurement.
{"formula": "Zn4Be3Si3O12S", "space_group": "P-43n", "property": "Pockels effect", "method": {"name": "r²SCAN perturbation theory for χ⁽²⁾, the Raman tensors, the Born charges and the vibrations at Γ, in a clamped cell at 0 K and at low optical frequency", "program": "The DFT code, with our own scripts for combining those by Veithen, Gonze and Ghosez's formula", "known_error": "In our tests on ten bulk crystals with gaps over 1.5 eV in r²SCAN, a main entry was typically 16% from the measured one and 0.6 to 1.3 times it, but three or four times off against films of AlN and GaN, and other entries were rougher."}, "notes": ["r is in Voigt's notation, with x, y and z along a, b and c. Symmetry gives the entries that aren't listed, and all change sign in the inverted crystal.", "Each largest value is over all polarisations of the light and directions of the field. The field's sense, which isn't given, is the one that makes r positive, and its parts' signs follow that.", "A field E changes the refractive index n by −n³rE/2.", "A direction in square brackets is a lattice vector's.", "r²SCAN can make the gap of an oxide of Zn far too narrow and the electrons' response too large, as in our tests it made ZnO's d₃₃ three times what Zu et al. (arXiv:2304.14532) measured.", "The remaining notes are on the crystal's structure and ground state.", "The gap in r²SCAN is typically 20 to 30% too narrow, by our tests."], "structure": {"cell": {"a": 8.102}, "sites": [["Zn", "8e", 0.1657, 0.1657, 0.1657], ["Be", "6c", 0.25, 0.5, 0], ["Si", "6d", 0.25, 0, 0.5], ["O", "24i", 0.0941, 0.3622, 0.6378], ["S", "2a", 0, 0, 0]], "relaxed_in": "r²SCAN", "starting_structure": "a calculated one from the Materials Project"}, "values": {"largest_r_pm_per_V": 0.66, "largest_n3r_pm_per_V": 3.53, "largest_n3r_over_the_permittivity_along_the_field_pm_per_V": 0.55, "of_the_largest_r": {"light_polarised": "along [111]", "field": "along [111]", "electrons_part_pm_per_V": -0.1, "ions_part_pm_per_V": 0.75, "clamped_permittivity_along_the_field": 6.39, "vibrations_that_give_most": [{"frequency_cm-1": 177, "part_pm_per_V": 0.48, "kinetic_energy": "62% on O and 26% on Zn"}]}, "r_pm_per_V": {"r41": 0.57}, "electrons_parts_pm_per_V": {"r41": -0.08}, "ions_parts_pm_per_V": {"r41": 0.65}, "refractive_index": 1.751}, "ground_state": {"method": "r²SCAN", "program": "dft", "energy_above_hull_meV_per_atom": 0, "magnetic_order": "none"}, "notes_on_the_results": {"notes": ["The electrons' response keeps r²SCAN's own gap, which is about 4.7 eV on its k-mesh, though a mesh can miss the band edges. The cell is clamped, as above its acoustic resonances, so the part that a piezoelectric strain adds is left out.", "The product n³r is largest for about the same light and field as r.", "The ratio of n³r to the clamped permittivity along the field is largest for about the same light and field as r."]}, "run_times": {"this_property": ["r²SCAN DFPT Raman tensors and χ⁽²⁾ with their ground state (46 atoms, 2×2×2 k-mesh, 3×3×3 k-mesh for the density and further k-points of its own for the field's response): 3.8 min on 16 vCPUs (Intel Xeon).", "r²SCAN DFPT Γ-point phonons, permittivity and Born charges with their ground state (46 atoms, 3×3×3 k-mesh, further k-points of its own for the field's response): 85 s on 16 vCPUs (AMD EPYC).", "Together these used 84 vCPU-minutes."]}}